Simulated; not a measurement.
{"formula": "Ca2MnRh2", "space_group": "C2/c", "property": "Bader charges", "method": {"name": "r²SCAN, with Bader's analysis of the density", "program": "our DFT code", "known_error": "In our tests on over 100 crystals, our DFT code's and VASP's mean charges of an element differed by 0.01 e in the median, and by about 0.3 e at most, in perchlorates, where our DFT code's match a calculation with all the electrons."}, "notes": ["A Bader charge is not an oxidation state: in a salt it's usually smaller, and in an alloy it also counts how the atoms share the space.", "Our own script averages the atoms' charges, and gives any maximum of the density on a bond between two like atoms of a non-metal or metalloid to those atoms.", "Electrons between the atoms, as in an electride, count as an atom's unless the density has a maximum there.", "The remaining notes are on the crystal's structure and ground state.", "r²SCAN can give a metal moments that are too large, or that the real one lacks, and can choose the wrong order."], "structure": {"cell": {"a": 9.851, "b": 5.675, "c": 7.651, "beta": 102.74}, "sites": [["Ca", "8f", 0.1488, 0.1349, 0.1466], ["Mn", "4e", 0, 0.5984, 0.25], ["Rh", "8f", 0.1327, 0.3562, 0.5041]], "relaxed_in": "r²SCAN", "starting_structure": "a calculated one from the Alexandria database"}, "values": {"mean_charges_e": {"Ca": 1.32, "Mn": 0.27, "Rh": -1.46}, "mean_basin_volumes_Å3": {"Ca": 14.3, "Mn": 18.8, "Rh": 28.5}}, "ground_state": {"method": "r²SCAN", "program": "our DFT code", "energy_above_hull_meV_per_atom": 0, "magnetic_order": "antiferromagnetic"}, "run_times": {"this_property": ["Our DFT code, r²SCAN single point with Bader charges (10 atoms, 450 k-points, spin-polarised): 57 s on 16 vCPUs (AMD EPYC)."]}}